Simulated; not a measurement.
{"formula": "InGaAs2", "space_group": "P-4m2", "property": "Seebeck coefficient against doping and temperature", "of": {"carriers": "holes"}, "method": {"name": "Boltzmann equation at a constant relaxation time, on HSE06's bands with spin–orbit coupling, as our own script fitted them to its levels and r²SCAN's", "program": "The DFT code and BoltzTraP2 26.3.1", "known_error": "In our tests on 16 doped crystals with gaps under 1 eV in r²SCAN, it missed 66 measured coefficients by 20 μV/K in the median, and nine in ten by under 70."}, "notes": ["BoltzTraP2 interpolated the bands from 161 k-points that symmetry leaves distinct, and misses further points near the edges by about 1 meV.", "The undoped values hang on the gap, and the coefficient above all on the assumption that electrons and holes have the same relaxation time. At 300 and 600 K they hold only for a perfect crystal, since a real one's defects can outnumber so few carriers. At 300 K the coefficient can be tens of μV/K off, since the sums count no state over 18 kT from the Fermi level.", "Each mass is that of one parabolic band with as many holes and the same conductivity or Seebeck coefficient. Those are of the holes alone, and count the undoped crystal's own among them.", "The values without an axis are for grains of all orientations side by side.", "While one sign of carrier conducts, the coefficient depends on how the relaxation time changes with energy, and not on its length. The second set of values has scattering in proportion to the density of states, which in doped crystals missed measurements by more, nearly always falling short, and sometimes had the wrong sign.", "Doping only moves the Fermi level in the static crystal's bands, which is crude at 10²¹ per cm³. Phonon drag and polarons are left out, and whether the crystal can be so doped or so heated isn't calculated."], "caution": "Some of these results are doubtful; see the notes after them.", "values": {"net_doping_per_cm3": [1e+18, 1e+19, 1e+20, 1e+21], "seebeck_coefficient_microvolt_per_K": {"300 K": [369, 213, 97, 35], "600 K": [526, 337, 172, 69], "900 K": [366, 409, 231, 101]}, "seebeck_coefficient_with_scattering_by_density_of_states_microvolt_per_K": {"300 K": [218, 75, 48, 12], "600 K": [339, 197, 88, 26], "900 K": [-376, 188, 130, 42]}, "seebeck_coefficient_by_axis_microvolt_per_K": {"a": {"300 K": [358, 205, 96, 35], "600 K": [520, 332, 170, 69], "900 K": [363, 406, 228, 100]}, "c": {"300 K": [407, 233, 99, 35], "600 K": [541, 349, 178, 70], "900 K": [375, 418, 237, 102]}}, "conductivity_over_relaxation_time_1e18_per_ohm_m_s": {"300 K": [0.08, 0.69, 6.0, 50], "600 K": [0.063, 0.62, 5.8, 50], "900 K": [0.076, 0.57, 5.5, 49]}, "conductivity_over_relaxation_time_by_axis_1e18_per_ohm_m_s": {"a": {"300 K": [0.092, 0.76, 6.3, 51], "600 K": [0.068, 0.66, 6.0, 51], "900 K": [0.08, 0.6, 5.8, 50]}, "c": {"300 K": [0.056, 0.55, 5.3, 49], "600 K": [0.053, 0.53, 5.2, 48], "900 K": [0.067, 0.52, 5.1, 47]}}, "undoped_seebeck_coefficient_microvolt_per_K": {"300 K": -792, "600 K": -401, "900 K": -260}, "undoped_seebeck_coefficient_with_scattering_by_density_of_states_microvolt_per_K": {"300 K": -1001, "600 K": -495, "900 K": -320}, "undoped_seebeck_coefficient_by_axis_microvolt_per_K": {"a": {"300 K": -766, "600 K": -399, "900 K": -260}, "c": {"300 K": -857, "600 K": -408, "900 K": -260}}, "undoped_conductivity_over_relaxation_time_1e18_per_ohm_m_s": {"300 K": 6e-06, "600 K": 0.0069, "900 K": 0.093}, "undoped_conductivity_over_relaxation_time_by_axis_1e18_per_ohm_m_s": {"a": {"300 K": 6.4e-06, "600 K": 0.0073, "900 K": 0.098}, "c": {"300 K": 5.1e-06, "600 K": 0.006, "900 K": 0.082}}, "undoped_carriers_of_each_sign_per_cm3": {"300 K": 9000000000000.0, "600 K": 1.2e+16, "900 K": 1.9e+17}, "fermi_level_below_the_valence_band_top_eV": {"300 K": [-0.03, 0.04, 0.15, 0.43], "600 K": [-0.15, -0.03, 0.12, 0.42], "900 K": [-0.3, -0.12, 0.08, 0.4]}, "conductivity_mass_in_electron_masses": {"300 K": [0.35, 0.41, 0.47, 0.56], "600 K": [0.45, 0.46, 0.49, 0.57], "900 K": [0.49, 0.49, 0.51, 0.58]}, "seebeck_mass_in_electron_masses": {"300 K": [0.38, 0.5, 0.75, 1.2], "600 K": [0.65, 0.68, 0.81, 1.2], "900 K": [0.81, 0.82, 0.9, 1.2]}, "highest_power_factor_over_relaxation_time_1e10_W_per_m_K2_s": {"300 K": 6.2, "600 K": 24, "900 K": 50}, "doping_at_that_power_factor_per_cm3": {"300 K": 9e+20, "600 K": 1e+21, "900 K": 1e+21}, "seebeck_coefficient_at_that_power_factor_microvolt_per_K": {"300 K": 38, "600 K": 69, "900 K": 101}, "with_a_coefficient_of_at_least_100_microvolt_per_K": {"highest_power_factor_over_relaxation_time_1e10_W_per_m_K2_s": {"300 K": 5.6, "600 K": 22}, "doping_at_that_power_factor_per_cm3": {"300 K": 9e+19, "600 K": 4e+20}, "seebeck_coefficient_at_that_power_factor_microvolt_per_K": {"300 K": 100, "600 K": 101}}, "gap_of_these_bands_eV": 0.59}, "structure": {"cell": {"a": 4.136, "c": 5.898}, "sites": [["In", "1a", 0, 0, 0], ["Ga", "1c", 0.5, 0.5, 0.5], ["As", "2g", 0, 0.5, 0.2702]], "relaxed_in": "r²SCAN+rVV10", "starting_structure": "a calculated one from the Materials Project"}, "ground_state": {"method": "r²SCAN+rVV10", "program": "dft", "energy_above_hull_meV_per_atom": 23, "magnetic_order": "none"}, "notes_on_the_results": {"notes": ["The bands are r²SCAN's, corrected by a fit to HSE06's own levels at 63 k-points. Near the edges the fit misses a point that is left out of it by about 2 meV, on average.", "The bands have a gap of 0.59 eV, against a gap of 0.27 eV in r²SCAN with spin–orbit coupling.", "Within 0.3 eV of their top, the valence bands have maxima at Γ (one valley) and at Γ (one valley, 0.10 eV lower).", "The undoped crystal's own electrons and holes change the coefficient by 10 μV/K or more up to 10¹⁸ per cm³ at 900 K, and the second set's often at heavier doping and lower temperature too. Those values hang on the gap, and on giving electrons and holes the same relaxation time.", "The highest power factor is sought among the dopings of 10¹⁷ to 10²¹ per cm³ that give the coefficient the carriers' own sign, and leave the Fermi level within 0.5 eV of the gap. At 600 and 900 K it is still rising at one of those limits. At 300 and 600 K its coefficient is under 100 μV/K in size, so the carriers' own conduction of heat would leave a poor thermoelectric.", "The remaining notes are on the crystal's structure and ground state.", "Another structure of this formula, one from Alexandria in space group I-42d, lies 15 meV per atom below the crystal.", "In r²SCAN+rVV10, a gap as narrow as this crystal's is often half the real one, or less."]}, "run_times": {"this_property": ["r²SCAN single point, 2 runs (4 atoms): 5 s (96 k-points) and 10 s (392 k-points) on 4 vCPUs (AMD EPYC).", "r²SCAN single point with band energies, 3 runs (4 atoms, 216 k-points): from 6 s (bands at 3 k-points) to 14 s (bands at 138 k-points) on 4 vCPUs (AMD EPYC), summing to 27 s.", "r²SCAN+SOC single point with band energies, 3 runs (4 atoms, 245 k-points): from 18 s (bands at 26 k-points) to 21 s (bands at 50 k-points) on 4 vCPUs (AMD EPYC), summing to 57 s.", "r²SCAN+SOC single point with band energies, 2 runs (4 atoms, 245 k-points): 10 s (bands at 70 k-points) and 11 s (bands at 69 k-points) on 16 vCPUs (AMD EPYC).", "Gaussian-process model of a hybrid's correction to the bands, 3 runs: 1 s each on 4 vCPUs (Intel Xeon), summing to 3 s.", "HSE06+SOC single point with band energies, 2 runs (4 atoms, 64 k-points, light settings): 64 s (bands at 20 k-points) and 82 s (bands at 28 k-points) on 16 vCPUs (AMD EPYC).", "BoltzTraP2, band interpolation and Boltzmann transport (4 atoms, 10 bands, 161 irreducible k-points): 11 s on 4 vCPUs (Intel Xeon).", "BoltzTraP2, band interpolation and search for valleys (4 atoms, 10 bands, 161 irreducible k-points): 11 s on 4 vCPUs (Intel Xeon).", "Together these used 53 vCPU-minutes."]}}